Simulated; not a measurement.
{"formula": "Ti8Ru3Pd", "space_group": "P4/mmm", "property": "relaxed structure and formation energy", "method": {"name": "r²SCAN", "program": "dft", "known_error": "On alloys and other crystals with few anions or none in our tests, it missed measured formation enthalpies by 0.05 eV per atom and volumes by 1.5% on average. Its competing phases and elements may have used any of our builds. Put on one zero, their energies agreed within 0.13 meV per atom in nine of ten, but about one magnetic run in fifty ended in another state."}, "notes": ["A learned potential took the relaxation's first steps, and DFT finished it. No distortion of lower symmetry was looked for, except any that an order of spins or orbitals brings, so the crystal may be unstable against one.", "The hull is built from a list of measured and predicted phases of these elements, in the same method. Most of those were relaxed by a learned potential and then loosely by DFT, which in a few left the potential's cell as it was.", "In our tests the cohesive energies of 22 transition metals missed by 0.4 eV per atom on average, and a compound carries its elements' errors in proportion.", "The states at the Fermi level are averaged over about 0.1 eV.", "A label such as Ti1 counts that element's sites, in the structure's order.", "Our list of phases has no other structure of this formula, so none was compared."], "structure": {"cell": {"a": 3.076, "c": 19.442}, "sites": [["Ti", "2g", 0, 0, 0.17], ["Ti", "2g", 0, 0, 0.3254], ["Ti", "2h", 0.5, 0.5, 0.0773], ["Ti", "2h", 0.5, 0.5, 0.4154], ["Ru", "1a", 0, 0, 0], ["Ru", "2h", 0.5, 0.5, 0.2471], ["Pd", "1b", 0, 0, 0.5]], "relaxed_in": "r²SCAN", "before_relaxation": {"source": "a guess, made by putting other elements into another crystal's structure, and relaxing or resizing it with learned potentials", "space_group": "P4/mmm", "cell": {"a": 3.084, "c": 19.601}, "sites": [["Ti", "2g", 0, 0, 0.1704], ["Ti", "2g", 0, 0, 0.3258], ["Ti", "2h", 0.5, 0.5, 0.0776], ["Ti", "2h", 0.5, 0.5, 0.4162], ["Ru", "1a", 0, 0, 0], ["Ru", "2h", 0.5, 0.5, 0.2471], ["Pd", "1b", 0, 0, 0.5]]}}, "values": {"formation_energy_eV_per_atom": -0.53, "energy_above_hull_meV_per_atom": 14, "cohesive_energy_eV_per_atom": 5.57, "band_gap_eV": 0.0, "states_at_fermi_level_per_eV_per_atom": 0.87, "unenhanced_sommerfeld_coefficient_mJ_per_K2_per_mol_of_atoms": 2.06, "density_g_per_cm3": 7.15, "volume_Å3_per_atom": 15.33, "magnetic_order": "none", "dimensions_of_bonding": 3, "is_polar": false, "nearest_neighbours_Å": {"Ti–Ru": 2.64, "Ti–Pd": 2.73}, "neighbours": {"Ti1 and Ti3": "5 Ru (4 at 2.64 and 1 at 3.30 to 3.31 Å) and 9 Ti at 2.82 to 3.08 Å", "Ti2": "4 Ru at 2.65 Å and 9 Ti (4 at 2.79, 1 at 3.02 and 4 at 3.08 Å)", "Ti4": "4 Pd at 2.73 Å, 9 Ti (4 at 2.79, 4 at 3.08 and 1 at 3.29 Å) and 1 Ru at 3.27 Å", "Ru1 and Ru2": "10 Ti (8 at 2.64 to 2.65 and 2 at 3.27 to 3.31 Å) and 4 Ru at 3.08 Å", "Pd": "8 Ti at 2.73 Å and 4 Pd at 3.08 Å"}, "lowest_mixture_of_other_formulas": [{"formula": "Ti3Ru2", "space_group": "I4/mmm", "share_of_atoms": 0.583, "formation_energy_eV_per_atom": -0.688, "structure_is_from": "our own calculations"}, {"formula": "Ti3Pd", "space_group": "Pm-3n", "share_of_atoms": 0.333, "formation_energy_eV_per_atom": -0.342, "structure_is_from": "the Materials Project"}, {"formula": "Ti4Ru", "space_group": "R-3m", "share_of_atoms": 0.083, "formation_energy_eV_per_atom": -0.348, "structure_is_by_analogy": true}], "energy_above_that_mixture_meV_per_atom": 14}, "notes_on_the_results": {"notes": ["The formation energy is relative to ω-Ti (lower in r²SCAN than its usual form), hcp Ru and fcc Pd (ferromagnetic in r²SCAN, unlike the real metal; the moments lower that metal by about 10 meV per Pd atom).", "The relaxed crystal is itself among the listed phases, one built by analogy with a form of Ti₈NiCu₃.", "No lower state came from starting with parallel or opposed spins."]}, "run_times": {"relaxation_and_ground_state": ["The learned potential PET-MAD, first guess at the structure, which DFT may not use (12 atoms): 13 s on 4 vCPUs (AMD EPYC).", "r²SCAN single point, 20 runs (12 atoms): from 12 s (196 k-points, light settings) to 34 s (196 k-points, spin-polarised, light settings) on 4 vCPUs (AMD EPYC), summing to 7.5 min.", "r²SCAN single point (24 atoms, 98 k-points, spin-polarised, light settings): 29 s on 16 vCPUs (AMD EPYC).", "r²SCAN relaxation (12 atoms, 196 k-points, 5 steps): 12 s on 16 vCPUs (AMD EPYC).", "r²SCAN single point with band energies (12 atoms, 242 k-points, bands at 147 k-points): 11 s on 16 vCPUs (AMD EPYC).", "Together these used 45 vCPU-minutes."]}}